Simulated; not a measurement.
{"formula": "Mn2Co2Pd2GaAl", "space_group": "P-4m2", "property": "magnetocrystalline anisotropy and orbital moments", "method": {"name": "r²SCAN with spin–orbit coupling, in the projected form, by second variation, summed by tetrahedra, without the spins' canting", "program": "dft", "known_error": "On 20 ferromagnetic metals in our tests, given their measured structures and orders, it had the measured easy direction for 16 and the anisotropy constant within a factor of two for 10, but another order can reverse its sign. r²SCAN has no unique form for spins that can tilt. On 60 random magnets with small cells, in the DFT code but with smearing, older PAW data and coarser k-meshes, the spin–orbit part in its multicollinear form, which we trust less, differed from the projected form's by a median of 21%, and had the other sign for 6."}, "notes": ["The anisotropy is for 0 K, and includes the dipolar energy. We haven't tested the orbital moments against measurements.", "An element's sites are numbered as they come in the structure.", "The remaining notes are on the crystal's structure and ground state.", "r²SCAN puts the magnetic metals Cr, Fe and Co too low in energy beside many of their compounds, so one that has been made can seem unstable, most of all where that element is among its competing phases.", "r²SCAN can give a metal moments that are too large, or that the real one lacks, and can choose the wrong order."], "caution": "Some of these results are doubtful; see the notes after them.", "values": {"anisotropy_constant_MJ_per_m3": 0.028, "anisotropy_energy_meV_per_magnetic_atom": 0.0047, "easy_axis": "c", "direction_is_clear_of_the_k_point_error": false, "spin_magnetisation_T": 1.12, "orbital_moments_μB": {"spins along c": {"Mn1": 0.015, "Mn2": 0.015, "Co": 0.045, "Pd": 0.015}, "spins along a": {"Mn1": 0.015, "Mn2": 0.015, "Co": 0.045, "Pd": 0.015}}}, "structure": {"cell": {"a": 4.217, "c": 5.951}, "sites": [["Mn", "1a", 0, 0, 0], ["Mn", "1c", 0.5, 0.5, 0.5], ["Co", "2g", 0, 0.5, 0.2497], ["Pd", "2g", 0, 0.5, 0.7478], ["Ga", "1b", 0.5, 0.5, 0], ["Al", "1d", 0, 0, 0.5]], "relaxed_in": "r²SCAN", "starting_structure": "a calculated one from the Open Quantum Materials Database"}, "ground_state": {"method": "r²SCAN", "program": "dft", "energy_above_hull_meV_per_atom": 18, "magnetic_order": "ferromagnetic"}, "notes_on_the_results": {"notes": ["Spin–orbit coupling is added to the collinear state by second variation. In r²SCAN the spin moments within atomic spheres are Mn1 3.68, Mn2 3.63, Co 1.46, Pd 0.24, Ga −0.08, Al −0.09 μB. The magnetic atoms are taken to be those of Mn1, Mn2 and Co.", "The easy axis comes out as c. Spins at right angles to it, along a, cost 0.0047 meV per magnetic atom more, so K = 0.0284 MJ/m³, to within about 0.0364 from the k-points and how they are summed. K is too near its error, so which direction is easier isn't settled.", "In meV per magnetic atom, the energy along a less that along c is made of +0.0026 from spin–orbit coupling in second variation with smearing, +0.0022 from removing the smearing and −0.0001 from the dipolar fields between the atoms (without a sample's shape). Half the change in each element's spin–orbit energy is Mn +0.0004, Co +0.0009, Pd +0.0013, Ga −0.0002, Al +0.0000. That splits what two elements cause together equally between them, and would add up to the first part if second order were exact. The shares leave out what removing the smearing adds, so they are at best a rough guide to which element causes the anisotropy.", "Orbital moments are means over a site's atoms, projected on orthogonalised (Löwdin) atomic orbitals, in second variation, and positive where parallel to the atom's spin.", "The anisotropy field 2|K|/M would be 0.064 T and the hardness 0.17, but no field, magnetic hardness or energy product is given as a value, since K's sign isn't settled.", "The dipolar part is summed over the spin density of the run without spin–orbit coupling. It leaves out each atom's field on itself, taking an atom to be all the points that lie nearest to it.", "In its projected form, r²SCAN sees the spin density only along the direction that is being tested, so a tilt of the spins away from that direction has no exchange field. Symmetry lets the spins cant when they lie along some of these directions. The projected form leaves out the energy of that canting, which can exceed the whole anisotropy, and reverse its sign.", "The finest k-mesh has 4,536 points. The directions' energies are summed on it by tetrahedra, which have no smearing but converge more slowly with the k-mesh. The density, the spin and orbital moments and the elements' shares have a Gaussian smearing of 0.1 eV. The PAW data and the cutoff, of 561 eV, are the defaults of the DFT code."]}, "run_times": {"this_property": ["r²SCAN single point (8 atoms, 567 k-points, spin-polarised): 81 s on 4 vCPUs (Intel Xeon).", "NumPy and SciPy, dipolar sum over the spin density: 7 s on 4 vCPUs (Intel Xeon).", "r²SCAN single point with force-theorem magnetic anisotropy, continued from the converged state (8 atoms, 567 k-points, 4,536-point k-mesh for the non-self-consistent bands, spin-polarised): 11 min on 4 vCPUs (Intel Xeon).", "Together these used 50 vCPU-minutes."]}}